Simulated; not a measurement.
{"step": "cyclo[CH2CHCHCHCHCH]* → C6H6* + H*", "abbreviations": {"C6H6": "benzene, C6H6"}, "face": "Pt(111)", "about": "Part of a network of reactions for the thermal atomic layer deposition of Pt on itself. The slab was cut from the crystal at rev-vdW-DF2's lattice (a = 3.954 Å), and is 6.8 Å thick, with its lowest 50% of atoms held. In rev-vdW-DF2's tests of this slab with Cl, CO and an adatom, a finer k-mesh than the energies' moved an energy of adsorption by up to 0.02 eV (1.5%), a wider cell (where the site was the same) by 0.03 eV (1.7%), and more held layers by 0.04 eV (2.7%), where the percentages are of those energies' mean size.", "method": "Plane-wave PAW DFT in our DFT code. rev-vdW-DF2 made the structures and vibrations, from starts that learned potentials proposed, and r²SCAN+rVV10, optB88-vdW and RPBE are single points on those structures. optB88-vdW is close kin to rev-vdW-DF2, so their agreement shows little, and RPBE has no dispersion, so it binds large fragments too weakly. A star marks what is adsorbed. Each fragment is alone in its cell on a clean face, where a film that grows is crowded and rough. Energies are electronic, with no zero-point energy unless they say so. The slab is Pt76, with its lowest 38 atoms held, in a cell of 1.29 nm² by 25 Å, with a dipole correction. Its k-mesh is 2×2 shifted for structures and 3×3 shifted for energies, which are extrapolated from a Gaussian smearing of 0.2 eV. Each energy had a search for lower electronic states. rev-vdW-DF2's also tested for a magnet, and the other methods have spin only where it found one. Wavenumbers are with the slab held still, so by the reduced mass the stretch of a bond to one of its atoms is too low, by up to about half where that atom is much the lighter. Reactants and products are each at their lowest found, and apart, from runs that aren't among those timed here. Atoms count as bonded within 1.22 times the sum of their covalent radii plus 0.1 Å, and hollows of different stacking aren't told apart.", "search": "The learned potential PET-MAD began 18 scans and 40 guesses with the bonds half made, and refined the lowest, which it also tried at 24 other places. Another learned potential climbed from 32 copies of the lowest tops. DFT tried 3 of the lowest paths, and a lower one may exist. Moves between sites and conformers are taken to be faster than the step. One calculator jumped between all these structures, which is the likely cause of any warning on its trajectory's energy.", "known_errors": ["Against 15 barriers of small molecules on Ru, Rh, Ir and NiAl, derived from measurements (three are those of functionals that match molecular beams, one of them RPBE), the mean absolute error was 0.41 eV (46% of the mean size) in rev-vdW-DF2, 0.50 (55%) in r²SCAN+rVV10, 0.35 (39%) in optB88-vdW and 0.16 (18%) in RPBE. On average rev-vdW-DF2 put the 7 from the gas 0.56 eV (77%) too low, the 5 splittings on the surface 0.29 eV (31%) too low and the 3 recombinations 0.28 eV (22%) too high. In rev-vdW-DF2, 29 differences between them of over 0.2 eV (0.87 on average) were 58% off, and 86% had the right sign. So rev-vdW-DF2 missed our pass mark (0.2 eV and 25%, with differences under 50% off and 85% right in sign). RPBE met it. Trends between faces are barely tested. No measured case had a halogen, a precursor or a large ligand, or was on Mo or a silicide.", "A random 162 steps were searched again on PET-MAD alone, about three times as hard and from another seed. In rev-vdW-DF2 its top was over 0.1 eV lower (about 14% of a typical barrier) in 24, and that much higher in 11. Only 10 of the lower ones were converged saddles that lead to the products, and those were at most 0.5 eV lower.", "As a test of the program alone, VASP made r²SCAN+rVV10 single points on the same structures for 1099 steps of smaller fragments without spin. Its barriers differed from our DFT code's by a mean 0.004 eV (0.6% of their mean size), and by at most 0.03."], "outcome": "The top is a saddle that was converged on DFT's forces, with a negative curvature along its mode. DFT relaxations from its two sides gave the structures before and after it. Those could stop at 0.05 eV/Å, so either may be a shelf and no true minimum.", "top_above_the_reactants_eV": {"rev-vdW-DF2": 0.7, "r²SCAN+rVV10": 0.65, "optB88-vdW": 0.81, "RPBE": 0.82, "range": "0.17 eV, 23% of their mean size (0.16 eV without RPBE)"}, "reaction_energy_eV": {"rev-vdW-DF2": -0.38, "r²SCAN+rVV10": -0.52, "optB88-vdW": -0.26, "RPBE": -0.22, "range": "0.30 eV, 87% of their mean size (0.26 eV without RPBE)", "signs": "agree"}, "rates": {"about": "By transition-state theory, at kT/h over the highest in free energy of the top and the two sides, with no tunnelling, diffusion or count of equivalent paths. Where two fragments meet, a constant is per site, and is to be multiplied by both coverages. The adsorbate's atoms vibrate harmonically on a rigid slab, with imaginary modes and those under 50 cm⁻¹ raised to that, which understates the entropy of what is loosely bound.", "°C": [200, 300, 400], "forward": {"rev-vdW-DF2_zero_point_change_to_the_top_eV": -0.14, "rev-vdW-DF2_prefactor_over_the_top_at_300_°C_per_s": "1.7e+13", "log10_rate_constant_per_s": {"rev-vdW-DF2": [7.2, 8.4, 9.2], "r²SCAN+rVV10": [7.7, 8.8, 9.5], "optB88-vdW": [6.1, 7.4, 8.4], "RPBE": [5.9, 7.3, 8.2], "range": [1.8, 1.5, 1.3], "range_without_RPBE": [1.6, 1.4, 1.1]}}, "backward": {"rev-vdW-DF2_zero_point_change_to_the_top_eV": 0.01, "rev-vdW-DF2_prefactor_over_the_top_at_300_°C_per_s": "1.4e+13", "log10_rate_constant_per_s": {"rev-vdW-DF2": [1.5, 3.6, 5.0], "r²SCAN+rVV10": [0.5, 2.8, 4.4], "optB88-vdW": [1.7, 3.7, 5.1], "RPBE": [1.9, 3.9, 5.3], "range": [1.4, 1.1, 0.9], "range_without_RPBE": [1.2, 0.9, 0.7]}}}, "in_rev-vdW-DF2": {"apart": {"cyclo[CH2CHCHCHCHCH]*": "C to 1 Pt (×5)", "C6H6*": "C to 1 Pt (×6)", "H*": "H to 3 Pt"}, "along_the_path": {"before": {"eV_against_the_top_on_the_structures_mesh": -0.59, "parting_C7–H8_Å": 1.11, "bonded": "C to 1 Pt (×5)"}, "top": {"eV_against_the_top_on_the_structures_mesh": 0.0, "parting_C7–H8_Å": 1.56, "bonded": "C to 1 Pt (×6); H to 1 Pt"}, "after": {"eV_against_the_top_on_the_structures_mesh": -1.03, "parting_C7–H8_Å": 4.3, "bonded": "C to 1 Pt (×6); H to 3 Pt"}}, "at_the_top": {"bonds_to_the_slab_Å": {"C1–Pt(s)": [2.15], "C3–Pt(s)": [2.21], "C5–Pt(s)": [2.16], "C7–Pt(s)": [2.43], "H8–Pt(s)": [1.6], "C10–Pt(s)": [2.16], "C12–Pt(s)": [2.21]}, "own_bonds_Å": {"C1–C3": 1.47, "C3–C5": 1.44, "C5–C7": 1.48, "C7–C10": 1.48, "C1–C12": 1.47, "C10–C12": 1.44}, "bader_charge_e": 0.26, "bader_charges_e": {"C1": -0.03, "C3": -0.05, "C5": -0.04, "C7": -0.03, "C10": -0.04, "C12": -0.05}, "work_function_eV": {"clean": 5.95, "with_it": 4.63}, "d_band_centre_of_the_bonded_atoms_when_clean_eV": -2.18, "largest_move_of_a_slab_atom_Å": 0.19, "wavenumbers_cm-1": "836i 140 147 161 308 344 352 410 471 508 543 568 633 811 822 855 867 885 916 923 946 979 1055 1070 1125 1135 1288 1297 1354 1361 1369 1411 2057 2929 3008 3052 3054 3061 3062", "structure_Å": "C1 0.00 0.00 2.10; H2 0.55 -0.74 2.70; C3 -1.47 -0.11 2.14; H4 -1.88 -1.07 2.45; C5 -2.33 1.03 2.18; H6 -3.35 0.89 2.54; C7 -1.78 2.40 2.31; H8 -2.64 3.56 1.71; H9 -2.17 2.92 3.21; C10 -0.32 2.53 2.18; H11 0.12 3.47 2.54; C12 0.53 1.37 2.14; H13 1.57 1.49 2.45; Pt(s) 0.48 -0.65 0.11; Pt(s) -2.20 0.39 0.12; Pt(s) -2.44 3.28 0.14; Pt(s) 0.25 2.22 0.12"}}, "run_times": ["a search for a fragment's poses with the learned potential PET-MAD (89 atoms): 487 s on 16 vCPUs (AMD EPYC).", "a search for a step's saddles with the learned potential PET-MAD (89 atoms): 748 s on 16 vCPUs (AMD EPYC).", "rev-vdW-DF2 search for a saddle and its ends in our DFT code, with the learned potential PET-MAD choosing the steps, 2 runs (89 atoms): 1,150 to 2,115 s each on 16 vCPUs (Intel Xeon).", "rev-vdW-DF2 relaxation of a slab in our DFT code (76 atoms): 85 s on 16 vCPUs (Intel Xeon).", "rev-vdW-DF2 single point on a slab in our DFT code, with a search for lower electronic states, 3 runs (76 to 89 atoms): 26 to 644 s each on 16 vCPUs (AMD EPYC).", "r²SCAN+rVV10 single point on a slab in our DFT code, with a search for lower electronic states, 2 runs (76 to 89 atoms): 201 to 600 s each on 16 vCPUs (AMD EPYC, Intel Xeon).", "optB88-vdW single point on a slab in our DFT code, with a search for lower electronic states, 2 runs (76 to 89 atoms): 106 to 191 s each on 16 vCPUs (AMD EPYC).", "RPBE single point on a slab in our DFT code, with a search for lower electronic states, 2 runs (76 to 89 atoms): 88 to 197 s each on 16 vCPUs (Intel Xeon).", "searches for saddles and their ends with a learned potential, and not DFT (89 atoms): 14 s on one shared H100.", "rev-vdW-DF2 force constants of an adsorbate by finite differences in our DFT code, 3 runs (89 atoms): 694 to 2,009 s each on 16 vCPUs (Intel Xeon)."]}